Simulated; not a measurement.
{"formula": "SrZn(SeO3)2", "space_group": "P2_1/c", "property": "orbital make-up of the electronic states", "method": {"name": "r²SCAN, with Löwdin's projections of the states", "program": "our DFT code", "known_error": "In our tests on 61 crystals, our DFT code and VASP agreed within 0.05 eV on a centre and 1 point on a share nine times in ten, but another choice of orbitals often changes a share by 10 to 60% of itself, and typically moves a centre by 0.1 eV, or by 0.3 for an early metal's d and 0.7 for a metal's p."}, "notes": ["Our DFT code projects the states on free atoms' orbitals, made orthogonal by Löwdin's method, and our own script averages over energy, so counts and shares are approximate.", "A shell's centre is the mean energy of the middle 80% of its filled states, over all its element's atoms, and its marks are the means around their 10% and 90% points. Its count includes its share of the bonds, so a formally empty shell has one too.", "What a shell has below the lowest energy that is counted, as in the 2s bands of N, O and F, is left out, so its count can be short.", "In our tests against measurement (in arXiv:1505.05245 and arXiv:2007.11150), r²SCAN put the d states of Zn and Cd 1.6 to 3.2 eV too high.", "Energies are from the valence-band top, and states are counted down to −12 eV, or −17 for Zn 3d. A shell may have gaps between its marks, so its centre is a mean and needn't be a level. Weight in a distant band can pull a mark far out, and the centre too.", "The shares of the highest filled and the lowest empty state are means over any states that are degenerate with them. Those within 0.3 eV can differ, since a flatter band nearby can outweigh that state.", "The rest of the states lies in shells that aren't named, such as most elements' outer s, or in no orbital, as between the atoms. Most metals' empty p shells aren't projected on, so their neighbours' counts and shares take in part of that weight.", "The empty d shell of Sr is projected on for the shares, and not for the counts.", "The d shell of Sr is wide enough to take in part of the neighbours' states, so its weight in the filled states can be too high.", "These states are calculated without spin–orbit coupling, which would split Se 4p.", "The remaining notes are on the crystal's structure and ground state.", "The gap in r²SCAN is typically 20 to 30% too narrow, by our tests."], "values": {"filled_shells": {"Zn 3d": {"electrons_per_atom": 9.9, "centre_eV": -4.1, "lower_mark_eV": -5.5, "upper_mark_eV": -2.1}, "Se 4p": {"electrons_per_atom": 2.1, "centre_eV": -4.51, "lower_mark_eV": -6.2, "upper_mark_eV": -1.0}, "O 2p": {"electrons_per_atom": 5.0, "centre_eV": -2.39, "lower_mark_eV": -5.8, "upper_mark_eV": -0.4}}, "shares_within_0.3_eV_of_the_valence_band_top_percent": {"O 2p": 77, "Se 4p": 9, "Zn 3d": 4, "Sr 4d": 1, "the rest": 9}, "shares_within_0.3_eV_of_the_conduction_band_bottom_percent": {"Se 4p": 49, "O 2p": 24, "Sr 4d": 6, "the rest": 21}, "shares_of_the_highest_filled_state_percent": {"O 2p": 76, "Se 4p": 10, "Zn 3d": 4, "Sr 4d": 2, "the rest": 9}, "shares_of_the_lowest_empty_state_percent": {"Se 4p": 45, "O 2p": 24, "Sr 4d": 7, "the rest": 24}}, "structure": {"cell": {"a": 4.511, "b": 14.936, "c": 10.025, "beta": 111.47}, "sites": [["Sr", "4e", 0.215, 0.1172, 0.4562], ["Zn", "4e", 0.0065, 0.1495, 0.7716], ["Se", "4e", 0.1295, 0.6949, 0.4394], ["Se", "4e", 0.4718, 0.504, 0.7221], ["O", "4e", 0.0828, 0.2113, 0.9506], ["O", "4e", 0.1006, 0.5186, 0.727], ["O", "4e", 0.1589, 0.1839, 0.2211], ["O", "4e", 0.2246, 0.6938, 0.9263], ["O", "4e", 0.3326, 0.5363, 0.1099], ["O", "4e", 0.4192, 0.115, 0.752]], "relaxed_in": "r²SCAN", "starting_structure": "a measured one from the Crystallography Open Database"}, "ground_state": {"method": "r²SCAN", "program": "our DFT code", "energy_above_hull_meV_per_atom": 0, "magnetic_order": "none"}, "run_times": {"this_property": ["Our DFT code, r²SCAN single point with density of states, 2 runs (40 atoms, 54 k-points, 312-point k-mesh for the density of states): 2.1 to 2.2 min each on 16 vCPUs (AMD EPYC).", "Of these, the runs added for the analysis of the shells (methods run: r²SCAN) used 34 vCPU-minutes.", "Of these, the runs added for the analysis of the band edges (methods run: r²SCAN) used 35 vCPU-minutes.", "A calculation may also rest on runs that weren't added for it."]}}